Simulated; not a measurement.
{"formula": "Sr2CeHfO6", "space_group": "P2_1/c", "property": "relaxed structure and formation energy", "method": {"name": "r²SCAN", "program": "dft", "known_error": "On oxides and halides in our tests, it missed measured formation enthalpies by 0.07 eV per atom and volumes by 1% on average. Its competing phases and elements may have used any of our builds. Put on one zero, their energies agreed within 0.13 meV per atom in nine of ten, but about one magnetic run in fifty ended in another state."}, "notes": ["A learned potential took the relaxation's first steps, and DFT finished it. No distortion of lower symmetry was looked for, except any that an order of spins or orbitals brings, so the crystal may be unstable against one.", "The values with spin–orbit coupling rest on a further run, with no atom moved. All the others leave it out.", "The hull is built from a list of measured and predicted phases of these elements, in the same method. Most of those were relaxed by a learned potential and then loosely by DFT, which in a few left the potential's cell as it was.", "In our tests the cohesive energies of 22 transition metals missed by 0.4 eV per atom on average, and a compound carries its elements' errors in proportion.", "A label such as O1 counts that element's sites, in the structure's order.", "The formation energy is relative to fcc Sr (ferromagnetic in r²SCAN, unlike the real metal; the moments lower that metal by about 8 meV per Sr atom), fcc Ce, hcp Hf and O₂ molecules.", "The gap in r²SCAN is typically 20 to 30% too narrow, by our tests."], "structure": {"cell": {"a": 5.889, "b": 5.995, "c": 10.226, "beta": 124.97}, "sites": [["Sr", "4e", 0.2603, 0.0412, 0.7497], ["Ce", "2a", 0, 0, 0], ["Hf", "2d", 0.5, 0, 0.5], ["O", "4e", 0.1681, 0.0312, 0.2597], ["O", "4e", 0.2642, 0.6993, 0.0476], ["O", "4e", 0.3536, 0.2163, 0.0503]], "relaxed_in": "r²SCAN", "before_relaxation": {"source": "a calculated one from the Alexandria database", "space_group": "P2_1/c", "cell": {"a": 5.922, "b": 6.031, "c": 10.29, "beta": 124.95}, "sites": [["Sr", "4e", 0.2601, 0.0403, 0.7496], ["Ce", "2a", 0, 0, 0], ["Hf", "2d", 0.5, 0, 0.5], ["O", "4e", 0.1693, 0.0309, 0.2599], ["O", "4e", 0.2642, 0.6998, 0.0469], ["O", "4e", 0.3526, 0.2171, 0.0499]]}}, "values": {"formation_energy_eV_per_atom": -3.524, "energy_above_hull_meV_per_atom": 27, "cohesive_energy_eV_per_atom": 6.62, "band_gap_eV": 2.65, "gap_is_direct": true, "least_direct_gap_eV": 2.65, "density_g_per_cm3": 6.62, "volume_Å3_per_atom": 14.79, "magnetic_order": "none", "formation_energy_with_spin_orbit_eV_per_atom": -3.525, "band_gap_with_spin_orbit_eV": 2.58, "least_direct_gap_with_spin_orbit_eV": 2.58, "dimensions_of_bonding": 3, "is_polar": false, "nearest_neighbours_Å": {"Hf–O": 2.09, "Ce–O": 2.25, "Sr–O": 2.51}, "neighbours": {"Sr": "8 O at 2.51 to 2.99 Å [2 more O at 3.45 to 3.48 Å]", "Ce": "6 O at 2.25 Å [CeO₆ octahedron]", "Hf": "6 O (4 at 2.09 and 2 at 2.10 Å) [HfO₆ octahedron]", "O1": "1 Hf at 2.09 Å, 1 Ce at 2.25 Å and 2 Sr at 2.51 and 2.63 Å", "O2": "1 Hf at 2.09 Å, 1 Ce at 2.25 Å and 3 Sr (1 at 2.53, 1 at 2.81 and 1 at 2.99 Å)", "O3": "1 Hf at 2.10 Å, 1 Ce at 2.25 Å and 3 Sr (1 at 2.53, 1 at 2.80 and 1 at 2.99 Å)"}, "shortest_distances_of_other_pairs_Å": {"Sr–Ce": 3.46, "Sr–Hf": 3.46}, "lowest_mixture_of_other_formulas": [{"formula": "SrHfO3", "space_group": "Pnma", "share_of_atoms": 0.5, "formation_energy_eV_per_atom": -3.652, "structure_is_from": "the Materials Project"}, {"formula": "Sr2CeO4", "space_group": "Pbam", "share_of_atoms": 0.35, "formation_energy_eV_per_atom": -3.335, "structure_is_from": "the Materials Project"}, {"formula": "CeO2", "space_group": "Fm-3m", "share_of_atoms": 0.15, "formation_energy_eV_per_atom": -3.718, "structure_is_from": "the Materials Project"}], "energy_above_that_mixture_meV_per_atom": 27}, "notes_on_the_results": {"notes": ["Through its 8 O, Sr shares faces with 1 Ce and 1 Hf, edges with 4 Sr, 2 Ce and 2 Hf, and corners with 6 Sr, 1 Ce and 1 Hf. Through its 6 O, Ce shares faces with 2 Sr, edges with 4 Sr, and corners with 2 Sr and 6 Hf. Through its 6 O, Hf shares faces with 2 Sr, edges with 4 Sr, and corners with 2 Sr and 6 Ce.", "Another structure of this formula, one from the Materials Project in space group Pn-3, lies 33 meV per atom above the crystal.", "No moments survive from a start with parallel spins.", "The band gap is direct, at a point near k = (0.46, 0.02, −0.61). The conduction bands are as low at the zone-boundary point k = (0.5, 0, 0), to within 0.01 eV. Here k is in the reciprocal axes of the conventional cell."]}, "run_times": {"relaxation_and_ground_state": ["The learned potential PET-MAD, first guess at the structure, which DFT may not use (20 atoms): 8 s on 4 vCPUs (AMD EPYC).", "r²SCAN single point, 2 runs (20 atoms): 18 s (24 k-points) and 49 s (36 k-points, spin-polarised) on 4 vCPUs (Intel Xeon).", "r²SCAN single point (20 atoms, 140 k-points): 19 s on 16 vCPUs (Intel Xeon).", "r²SCAN relaxation (20 atoms, 36 k-points, 5 steps): 16 s on 16 vCPUs (Intel Xeon).", "r²SCAN single point with band energies, 3 runs (20 atoms, 36 k-points): from 9 s (bands at 30 k-points) to 17 s (bands at 98 k-points) on 16 vCPUs (Intel Xeon), summing to 42 s.", "r²SCAN+SOC single point with band energies (20 atoms, 24 k-points, bands at 14 k-points): 39 s on 16 vCPUs (Intel Xeon).", "Together these used 36 vCPU-minutes."]}}